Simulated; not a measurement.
{"formula": "GaBO3", "space_group": "R-3c", "property": "relaxed structure and ground state", "method": {"name": "r²SCAN0", "program": "dft", "in_general": "The crystal is relaxed with density functional theory in a plane-wave PAW code, using r²SCAN0, a hybrid of r²SCAN with a quarter of exact exchange, with spin. DFT starts from a learned potential's guess (PET-MAD or PET-OMat) where that lies near the starting structure, and from the starting structure too where the guess goes far. A few collinear magnetic orders are tried wherever a moment survives, and the relaxation keeps the starting symmetry unless such an order lowers it. All this is at 0 K, for perfectly ordered crystals, without zero-point energy, spin–orbit coupling, a Hubbard U or long-range dispersion forces. Here r²SCAN relaxes each crystal first and searches its magnetic orders. r²SCAN0 then relaxes it again on a coarser k-mesh, and its energy is corrected to the usual mesh by the change that r²SCAN shows between the two. In HSE06, where we tested it, that leaves an error of about 2 meV per atom in an insulator, and up to 20 in a metal. Where both functionals give a crystal no moments and a gap of over 0.15 eV, and r²SCAN shows that the coarser mesh displaces its structure, that is corrected in the same way."}, "structure": {"cell": {"a": 4.54, "c": 14.105}, "sites": [["Ga", "6b", 0, 0, 0], ["B", "6a", 0, 0, 0.25], ["O", "18e", 0.3014, 0, 0.25]], "relaxed_in": "r²SCAN0", "starting_structure": "a measured one from the Crystallography Open Database", "before_relaxation": {"space_group": "R-3c", "cell": {"a": 4.566, "c": 14.176}, "sites": [["Ga", "6b", 0, 0, 0], ["B", "6a", 0, 0, 0.25], ["O", "18e", 0.302, 0, 0.25]]}}, "values": {"volume_Å3_per_atom": 8.39, "density_g_per_cm3": 5.09, "formation_energy_eV_per_atom": -2.409, "band_gap_eV": 7.82, "least_direct_gap_eV": 7.82, "magnetic_order": "none"}, "measured": ["Measured at 100 K: a = 4.566 Å and c = 14.176 Å (Wang et al., Crystals, 2015; COD 1520321). The relaxed volume is 1.6% smaller. In the measured cell, the relaxed fractional coordinates put every atom within 0.01 Å of its measured place."], "notes_on_the_results": {"notes": ["Relaxed GaBO₃: space group R-3c, 10 atoms in the primitive cell, 8.39 Å³ per atom, 5.09 g/cm³", "Neighbours: Ga has 6 O at 1.98 Å [GaO₆ octahedron]. B has 3 O at 1.37 Å. O has 1 B at 1.37 Å and 2 Ga at 1.98 Å. The shortest Ga–Ga distance is 3.52 Å.", "Formation energy: −2.409 eV per atom, from α-Ga (space group Cmce), α-rhombohedral B (space group R-3m) and O₂ molecules.", "Magnetism: no moments.", "r²SCAN had relaxed the crystal to 8.57 Å³ per atom.", "Band gap (r²SCAN0): 7.82 eV, direct, at Γ. On this structure r²SCAN's gap is 5.31 eV, and direct."]}, "run_times": {"this_calculation": ["r²SCAN single point, 4 runs (10 atoms): from 7 s (50 k-points) to 15 s (448 k-points) on 4 vCPUs, summing to 41 s.", "r²SCAN relaxation (10 atoms, 100 k-points, 5 steps): 7 s on 4 vCPUs (Intel Xeon Platinum 8259CL).", "r²SCAN0 relaxation (10 atoms, 50 k-points, 6 steps): 24 s on 16 vCPUs (AMD EPYC).", "r²SCAN single point with band energies, 2 runs (10 atoms, 100 k-points): 5 s (bands at 14 k-points) and 10 s (bands at 90 k-points) on 4 vCPUs (Intel Xeon).", "r²SCAN0 single point with band energies (10 atoms, 4×4×4 k-mesh, bands at 1 k-point): 28 s on 16 vCPUs (Intel Xeon).", "Together these used 18 vCPU-minutes."]}}